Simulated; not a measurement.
{"formula": "PrAl3Br12", "space_group": "P3_121", "property": "band gap", "method": {"name": "HSE06, without phonons or spin–orbit coupling", "program": "our DFT code"}, "notes": ["Real 4f levels can lie within the gap, and absorb light below it.", "The remaining notes are on the crystal's structure and ground state.", "Pr is calculated as trivalent, with its 4f electrons held in the core, so their moment and levels are left out. Its PAW file is pslibrary's, regenerated with an added f projector that was set by agreement with VASP."], "values": {"band_gap_eV": 4.61, "gap_type": "direct", "valence_top_at": "K", "conduction_bottom_at": "K", "least_direct_gap_eV": 4.61}, "structure": {"cell": {"a": 10.29, "c": 18.38}, "sites": [["Pr", "3a", 0.2744, 0, "1/3"], ["Al", "3b", 0.8938, 0, "5/6"], ["Al", "6c", 0.3114, 0.6807, 0.6086], ["Br", "6c", 0.0309, 0.7829, 0.0637], ["Br", "6c", 0.0755, 0.8744, 0.4709], ["Br", "6c", 0.0793, 0.5065, 0.5526], ["Br", "6c", 0.116, 0.417, 0.9798], ["Br", "6c", 0.2131, 0.4968, 0.2027], ["Br", "6c", 0.2372, 0.6998, 0.3777]], "relaxed_in": "r²SCAN+rVV10", "starting_structure": "a calculated one from the Materials Project"}, "ground_state": {"method": "r²SCAN+rVV10", "program": "our DFT code", "energy_above_hull_meV_per_atom": 12, "band_gap_eV": 3.81, "magnetic_order_without_4f_moments": "none"}, "notes_on_the_results": {"notes": ["The conduction bands are as low at M, to within 0.01 eV."], "on_the_method": {"known_error": "In our tests on ten ionic halides to which it gave 4 to 6 eV, HSE06 was 1.1 to 2.6 eV narrower than the measured band gap."}}, "run_times": {"this_property": ["Our DFT code, HSE06 single point with band energies (48 atoms, 4 k-points, bands at 4 k-points): 7.3 min on 32 vCPUs (AMD EPYC)."]}}